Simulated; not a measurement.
{"formula": "Y3Pt2Si3", "space_group": "Cmcm", "property": "orbital make-up of the electronic states", "method": {"name": "r²SCAN, with Löwdin's projections of the states", "program": "our DFT code", "known_error": "In our tests on 61 crystals, our DFT code and VASP agreed within 0.05 eV on a centre and 1 point on a share nine times in ten, but another choice of orbitals often changes a share by 10 to 60% of itself, and typically moves a centre by 0.1 eV, or by 0.3 for an early metal's d and 0.7 for a metal's p."}, "notes": ["Our DFT code projects the states on free atoms' orbitals, made orthogonal by Löwdin's method, and our own script averages over energy, so counts and shares are approximate.", "A shell's centre is the mean energy of the middle 80% of its filled states, over all its element's atoms, and its marks are the means around their 10% and 90% points. Its count includes its share of the bonds, so a formally empty shell has one too.", "Energies are from the Fermi level, and states are counted down to −12 eV, or −17 for Y 4d and Si 3p. A shell may have gaps between its marks, so its centre is a mean and needn't be a level. Weight in a distant band can pull a mark far out, and the centre too.", "Densities of states are of both spins, and are converged to about 5%, except beside narrow peaks and in dips. Those at the Fermi level are averaged over about 0.1 eV, so beside a steep edge they take in its tail.", "The rest of the states lies in shells that aren't named, such as most elements' outer s, or in no orbital, as between the atoms. Most metals' empty p shells aren't projected on, so their neighbours' counts and shares take in part of that weight.", "The d shell of Y is wide enough to take in part of the neighbours' states, so its weight in the filled states and at the Fermi level can be too high.", "These states are calculated without spin–orbit coupling, which would split Pt 5d."], "values": {"filled_shells": {"Y 4d": {"electrons_per_atom": 2.1, "centre_eV": -2.83, "lower_mark_eV": -7.4, "upper_mark_eV": -0.5}, "Pt 5d": {"electrons_per_atom": 8.9, "centre_eV": -4.09, "lower_mark_eV": -5.6, "upper_mark_eV": -2.2}, "Si 3p": {"electrons_per_atom": 3.0, "centre_eV": -3.21, "lower_mark_eV": -6.1, "upper_mark_eV": -0.9}}, "states_at_the_fermi_level_per_eV_per_atom": 0.25, "mean_states_per_eV_per_atom_in_ranges_from_the_fermi_level": {"−1.5 to 0 eV": 0.48, "−0.3 to 0 eV": 0.3, "0 to 0.3 eV": 0.25, "0 to 1.5 eV": 0.44}, "shares_at_the_fermi_level_percent": {"Y 4d": 49, "Si 3p": 26, "Pt 5d": 15, "the rest": 10}, "states_at_the_fermi_level_per_eV_per_atom_of_its_element": {"Y 4d": 0.33, "Pt 5d": 0.15, "Si 3p": 0.17}}, "structure": {"cell": {"a": 4.267, "b": 10.336, "c": 14.21}, "sites": [["Y", "4c", 0, 0.1251, 0.25], ["Y", "8f", 0, 0.4046, 0.11], ["Pt", "8f", 0, 0.3093, 0.6019], ["Si", "4c", 0, 0.8281, 0.25], ["Si", "8f", 0, 0.1124, 0.0352]], "relaxed_in": "r²SCAN", "starting_structure": "a calculated one from the Alexandria database"}, "ground_state": {"method": "r²SCAN", "program": "our DFT code", "energy_above_hull_meV_per_atom": 1, "magnetic_order": "none"}, "notes_on_the_results": {"notes": ["Within 1.5 eV of the Fermi level the density of states, per eV and atom and averaged over about 0.1 eV, is highest (0.80) at +0.80 eV. It stays above half of that from +0.33 to +1.08 eV. Within 1.5 eV of the Fermi level it is lowest (0.14) at +1.25 eV."]}, "run_times": {"this_property": ["Our DFT code, r²SCAN single point with density of states (16 atoms, 243 k-points, 1,445-point k-mesh for the density of states): 47 s on 16 vCPUs (AMD EPYC)."]}}